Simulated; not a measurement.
{"formula": "Sr2RhAg", "space_group": "Amm2", "property": "Bader charges", "method": {"name": "r²SCAN, with Bader's analysis of the density", "program": "our DFT code", "known_error": "In our tests on over 100 crystals, our DFT code's and VASP's mean charges of an element differed by 0.01 e in the median, and by about 0.3 e at most, in perchlorates, where our DFT code's match a calculation with all the electrons."}, "notes": ["A Bader charge is not an oxidation state: in a salt it's usually smaller, and in an alloy it also counts how the atoms share the space.", "Our own script averages the atoms' charges, and gives any maximum of the density on a bond between two like atoms of a non-metal or metalloid to those atoms.", "Electrons between the atoms, as in an electride, count as an atom's unless the density has a maximum there."], "values": {"mean_charges_e": {"Sr": 1.27, "Rh": -1.51, "Ag": -1.03}, "mean_basin_volumes_Å3": {"Sr": 21.7, "Rh": 36.2, "Ag": 33.0}}, "structure": {"cell": {"a": 4.532, "b": 4.382, "c": 11.329}, "sites": [["Sr", "2a", 0, 0, 0], ["Sr", "2b", 0.5, 0, 0.2802], ["Rh", "2a", 0, 0, 0.7073], ["Ag", "2b", 0.5, 0, 0.5762]], "relaxed_in": "r²SCAN", "starting_structure": "a calculated one from the Alexandria database"}, "ground_state": {"method": "r²SCAN", "program": "our DFT code", "energy_above_hull_meV_per_atom": 48, "magnetic_order": "none"}, "run_times": {"this_property": ["Our DFT code, r²SCAN single point with Bader charges (4 atoms, 1,944 k-points): 91 s on 4 vCPUs (Intel Xeon)."]}}